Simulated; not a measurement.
{"subject": "Diffusion of one B adatom on bare InAs(110)", "series": ["Adatoms on bare InAs(110), in which the adatom changes", "B adatoms on bare faces of compounds and semiconductors, in which the substrate changes"], "substrate": "The cell has In₃₀As₃₀ and one adatom, in 12.90 × 12.16 Å at 90°, and is 24.6 Å high. The slab was cut from the bulk crystal, with 5 atomic layers and a bare, relaxed back. The lowest 2 are held. Its lattice constants are r²SCAN+rVV10's. The clean slab was relaxed in each semilocal method, also from one random shake, which found nothing lower by over 0.02 eV.", "method": {"r²SCAN+rVV10": "Plane-wave PAW in the DFT code, with a cutoff of 450 eV (the middle of a smooth one), 2 × 2 k-points shifted off Γ, Gaussian smearing of 0.01 eV extrapolated to zero, and a dipole correction. Spin is collinear, with a free moment. Each site and saddle is converged to 0.03 eV/Å on DFT's own forces, and each saddle's DFT curvature along its path is negative or nearly zero, unless a doubt says otherwise. Forces had an SCF tolerance of 1e-6 eV an atom, which is looser than the default. Each energy had the default, and the program's search for lower electronic states.", "rev-vdW-DF2": "Converged in the same way in the same cell, with a cutoff of 420 eV. r²SCAN+rVV10's points didn't give its barriers, so it had a search of its own, from those paths.", "PBEsol": "Converged in the same way in the same cell, with a cutoff of 420 eV. r²SCAN+rVV10's points didn't give its barriers, so it had a search of its own, from those paths.", "HSE06+D3(BJ)": "Single points on r²SCAN+rVV10's structures, at 420 eV, with the search for lower electronic states. D3 has its published weights, under which its coefficients can jump along a path, so the barriers are HSE06's without it. Only each route's highest saddle was repeated.", "search": "The learned potential PET-MAD-S v1.6.0, corrected to this case's 173 r²SCAN+rVV10 points, proposed the structures. From 16 unlike places it found 22 sites and traced 76 paths between sites. Exchange with the surface's atoms isn't covered. Every energy here is DFT's, but which sites a saddle joins, and the stability of each point in other directions, rest on that corrected potential. Its last rounds also let routes stop at minima beneath the surface that lie above the lowest site, and those then count among its sites.", "left_out": "The energies have no zero-point or thermal part, and no spin–orbit coupling. The cell is neutral, and the surface has no defects but those named."}, "known_errors": ["Against 87 measured barriers on flat faces, mostly of metals, r²SCAN+rVV10's median error is 26% (0.08 eV), more often too high than too low, which misses our mark of 20%. Between cases that share an adatom or a substrate and differ by over 0.1 eV, it has the right order in 169 of 186 pairs, with a mean error of 47% of the mean difference. The measurements have errors too, and those of different laboratories sometimes differ severalfold. Only 9 of them aren't on metals (Ge(001), Si(001), TiO2(110), graphene), and there the median error is 31% (0.09 eV), or 26% in PBEsol.", "Against 26 measured adsorption energies of metal atoms, nearly all on metals, r²SCAN+rVV10's median error is 26% (0.53 eV; always guessing the measured median gives 15%), and it binds too strongly in 21. That misses our mark of 10%.", "A harder search from other starts, begun on another potential, was made for 19 random cases of this sort (4 slower ones, on the less symmetric faces above all, had not ended, and may do worse). It changed 1 of 18 barriers by over 0.03 eV (+0.12 eV), and 3 more had a value in only one of the searches. Rearranged structures are only met by chance, and it met one over 0.1 eV below the usual search's lowest in 4 of those cases. In one its lowest site was 0.1 eV (3%) lower.", "Thicker or wider slabs of this sort weren't tried with an adatom."], "meanings": "An adsorption energy is from the clean slab and the free atom, and is negative where the atom binds. A barrier for hopping is the highest saddle on the lowest route that was found from the adatom's lowest site to a copy of it, less that site's energy. A structure counts as rearranged, and not as a site, if an atom of the slab has left its place, or if the adatom lies over 2 Å below where it would touch the slab from above (by covalent radii).", "doubts": ["Some of these results are doubtful; see the notes after them."], "energies_eV": {"barrier for hopping, in the easiest direction": {"r²SCAN+rVV10": 0.589, "rev-vdW-DF2": 0.556, "PBEsol": 0.594, "HSE06": 0.663}, "adsorption energy": {"r²SCAN+rVV10": -2.795, "rev-vdW-DF2": -2.924, "PBEsol": -3.385, "HSE06+D3(BJ)": -2.747}, "adsorption energy in the rearranged structure": {"r²SCAN+rVV10": -4.087}}, "not_found": ["rev-vdW-DF2 has no barrier for hopping in any other direction, as the paths that were tried lead down into a rearranged structure.", "The barrier for hopping in any other direction isn't given in r²SCAN+rVV10 and HSE06, as r²SCAN+rVV10's lowest route runs beneath the surface, and none on the surface was kept to compare it with. That route's top lies 0.92 and 0.97 eV above the site.", "The barrier for hopping in any other direction isn't given in PBEsol, as PBEsol's lowest route runs beneath the surface, and none on the surface was kept to compare it with. That route's top lies 0.82 eV above the site."], "agreement_between_methods": ["The barrier for hopping spans 0.107 eV among these 4 methods, or 18% of their mean size.", "The adsorption energy spans 0.638 eV among these 4 methods, or 22% of their mean size.", "They agree on the sign of each energy that more than one of them gives."], "routes_in_r²SCAN+rVV10": {"barrier for hopping, in the easiest direction": "The route runs along the [1-10] chains. On the corrected potential the route has 4 moves, of 0.9, 1.2, 2.1 and 1.2 Å, and advances by (-4.3, 0.0) Å."}, "sites_and_saddles_in_r²SCAN+rVV10": {"lowest site": {"nearest_neighbours_A": "1 As at 2.00, 1 As at 2.02, 1 In at 2.23", "height_over_the_clean_slab's_outermost_atom_A": -0.71, "most_displaced_atom_of_the_slab": "As, by 1.25 Å, with its neighbours 1 B at 2.00, 1 In at 2.67, 1 In at 2.72 Å", "adatom's_Bader_charge_e": -0.12, "adatom's_Hirshfeld_moment_muB": 0.04, "cell's_moment_muB": 1.0, "highest_filled_and_lowest_empty_level_at_the_sampled_k_points_from_the_vacuum_eV": {"r²SCAN+rVV10": [-4.85, -4.44], "HSE06+D3(BJ)": [-4.9, -4.28]}, "atoms_around_the_adatom_A": "B 0.00 0.00 0.00; As -0.90 -1.56 0.86; As 0.35 -0.09 -1.99; In 0.28 2.16 0.50; In -1.97 -1.50 -1.64; In 2.71 -1.30 -1.70; In 0.69 -3.49 -0.06; As 2.90 -2.42 0.71"}, "saddle of the hop in the easiest direction": {"energy_over_the_lowest_site_eV": 0.589, "nearest_neighbours_A": "1 As at 2.05", "height_over_the_clean_slab's_outermost_atom_A": 0.06, "most_displaced_atom_of_the_slab": "In, by 0.65 Å", "adatom's_Bader_charge_e": -0.22, "adatom's_Hirshfeld_moment_muB": 0.36, "cell's_moment_muB": 1.0, "highest_filled_and_lowest_empty_level_at_the_sampled_k_points_from_the_vacuum_eV": {"r²SCAN+rVV10": [-4.97, -4.31], "HSE06+D3(BJ)": [-5.07, -4.12]}, "adatom's_rough_share_of_the_motion_along_the_path": 0.42, "atoms_around_the_adatom_A": "B 0.00 0.00 0.00; As -0.01 -2.03 -0.23; In 1.81 1.99 -0.51; In -1.86 2.01 -0.52; In -0.02 -0.92 -2.77; As 2.16 0.50 -2.65; As -2.20 0.50 -2.65; As -0.02 3.80 -0.01; In 2.26 -3.45 -0.80"}, "saddle of the hop in another direction, whose barrier isn't given": {"energy_over_the_lowest_site_eV": 0.92, "place": "beneath the surface", "nearest_neighbours_A": "1 As at 2.02, 1 As at 2.03, 1 In at 2.17", "height_over_the_clean_slab's_outermost_atom_A": -2.03, "most_displaced_atom_of_the_slab": "In, by 1.46 Å, with its neighbours 1 B at 2.17, 1 As at 2.53, 1 As at 2.96, 1 In at 3.12, 1 In at 3.22 Å", "adatom's_Bader_charge_e": -0.08, "adatom's_Hirshfeld_moment_muB": 0.06, "cell's_moment_muB": 1.0, "highest_filled_and_lowest_empty_level_at_the_sampled_k_points_from_the_vacuum_eV": {"r²SCAN+rVV10": [-4.59, -4.08], "HSE06+D3(BJ)": [-4.63, -3.9]}, "adatom's_rough_share_of_the_motion_along_the_path": 0.6, "atoms_around_the_adatom_A": "B 0.00 0.00 0.00; As -1.44 1.38 -0.34; As 0.28 -1.06 1.71; In 2.05 0.48 -0.52; As 0.53 -1.21 -2.41; In -1.77 -2.59 1.32; In 2.67 -2.15 1.06; In -3.67 0.03 -0.25; In -1.43 3.46 1.28; In -1.53 -2.87 -2.54"}, "other site 1": {"energy_over_the_lowest_site_eV": 0.207, "nearest_neighbours_A": "1 As at 1.94, 1 In at 2.19", "height_over_the_clean_slab's_outermost_atom_A": -0.78, "most_displaced_atom_of_the_slab": "In, by 0.69 Å", "adatom's_Bader_charge_e": -0.17, "adatom's_Hirshfeld_moment_muB": 0.54, "cell's_moment_muB": 1.0, "highest_filled_and_lowest_empty_level_at_the_sampled_k_points_from_the_vacuum_eV": {"r²SCAN+rVV10": [-4.72, -3.73]}, "atoms_around_the_adatom_A": "B 0.00 0.00 0.00; As 0.00 -0.49 -1.88; In 0.00 2.09 0.66; In 2.23 -1.91 -1.57; In -2.24 -1.91 -1.57; As 2.17 -3.06 0.80; As -2.18 -3.07 0.80; In 0.00 1.36 -3.80; As -2.27 3.35 0.90; As 2.28 3.36 0.90"}, "other site 2": {"energy_over_the_lowest_site_eV": 0.246, "nearest_neighbours_A": "1 As at 1.96, 1 In at 2.34", "height_over_the_clean_slab's_outermost_atom_A": 0.07, "most_displaced_atom_of_the_slab": "In, by 0.82 Å", "adatom's_Bader_charge_e": -0.2, "adatom's_Hirshfeld_moment_muB": 0.44, "cell's_moment_muB": 1.0, "highest_filled_and_lowest_empty_level_at_the_sampled_k_points_from_the_vacuum_eV": {"r²SCAN+rVV10": [-4.59, -3.9]}, "atoms_around_the_adatom_A": "B 0.00 0.00 0.00; As -0.72 -1.81 -0.18; In 0.78 2.17 -0.41; In -0.99 -0.55 -2.65; As 1.18 0.88 -2.69; In 1.42 -3.27 -0.80; As 3.43 -1.86 -0.07; As -3.21 0.86 -2.49; In 3.28 -0.68 -2.47; As -1.09 4.03 -0.03"}, "rearranged structure": {"energy_over_the_lowest_site_eV": -1.293, "nearest_neighbours_A": "1 As at 2.06, 2 As at 2.11, 1 In at 2.62", "height_over_the_clean_slab's_outermost_atom_A": -0.88, "most_displaced_atom_of_the_slab": "In, by 2.80 Å, with its neighbours 1 B at 2.62, 1 As at 3.23, 2 As at 3.28 Å", "adatom's_Bader_charge_e": -0.04, "adatom's_Hirshfeld_moment_muB": 0.27, "cell's_moment_muB": 1.0, "highest_filled_and_lowest_empty_level_at_the_sampled_k_points_from_the_vacuum_eV": {"r²SCAN+rVV10": [-4.31, -3.75]}, "atoms_around_the_adatom_A": "B 0.00 0.00 0.00; As 0.00 -1.42 -1.49; As 1.65 1.13 0.68; As -1.65 1.13 0.68; In 0.00 -2.01 1.68; In 0.00 -0.02 -3.73; In -2.08 2.79 -1.38; In 2.08 2.79 -1.38; In 2.10 -3.07 -1.52; In -2.11 -3.07 -1.52; In -4.17 0.29 0.16; In 4.17 0.29 0.16"}}, "in_the_other_searches": {"rev-vdW-DF2": {"lowest site": {"nearest_neighbours_A": "1 As at 2.00, 1 As at 2.03, 1 In at 2.24", "size_of_the_adatom's_moment_muB": 0.04}, "saddle of the easiest hop": {"nearest_neighbours_A": "1 As at 2.03, 1 In at 2.66, 1 In at 2.67", "size_of_the_adatom's_moment_muB": 0.27}}, "PBEsol": {"lowest site": {"nearest_neighbours_A": "1 As at 1.99, 1 As at 2.02, 1 In at 2.23", "size_of_the_adatom's_moment_muB": 0.03}, "saddle of the easiest hop": {"nearest_neighbours_A": "2 As at 2.00, 1 In at 2.26", "size_of_the_adatom's_moment_muB": 0.12}}}, "clean_surface": {"band_edges_on_a_Γ_centred_2x2_mesh_from_the_vacuum_eV": {"r²SCAN+rVV10": [-5.1, -4.14], "HSE06+D3(BJ)": [-5.23, -3.97]}, "the_same_at_the_k_points_of_the_adatom's_runs,_which_can_miss_the_edges": {"r²SCAN+rVV10": [-5.4, -3.71], "HSE06+D3(BJ)": [-5.54, -3.54]}}, "free_atom": {"moment_muB": {"r²SCAN+rVV10": 1.0, "rev-vdW-DF2": 1.0, "PBEsol": 1.0, "HSE06+D3(BJ)": 1.0}}, "notes_on_the_results": {"doubts": ["rev-vdW-DF2 converged on a lower minimum than the one given, which the search's last paths don't include, so it may have missed a lower site.", "The search met a structure in which the atom has gone beneath the surface, or displaced or reacted with its atoms, and which is 1.29 eV lower in r²SCAN+rVV10, 1.50 eV lower in rev-vdW-DF2 and 1.30 eV lower in PBEsol. So any barriers are those of a metastable adatom, and the barrier to that structure, which wasn't calculated, may be lower.", "In r²SCAN+rVV10, rev-vdW-DF2 and PBEsol a path between sites that is lower than the hop leads down into a rearranged structure, on the corrected potential. It wasn't counted as a hop, so the atom may well sink or react before it hops, and no rates are given.", "At the saddle of the hop in the easiest direction an atom far from the adatom has moved by 0.4 Å, so its energy probably depends on the cell's size.", "The saddle of the hop in another direction lies beneath the surface."]}, "run_times": ["r²SCAN+rVV10 relaxation of a clean slab (60 atoms): 108 s on 16 vCPUs (AMD EPYC).", "search for sites and paths on the learned potential PET-MAD-S v1.6.0 (61 atoms): 417 s on 8 vCPUs (AMD EPYC).", "r²SCAN+rVV10 single points that steer the search in the DFT code, 42 runs (61 atoms): 10 to 29 s each on one H100.", "search for sites and paths on the learned potential PET-MAD-S v1.6.0, corrected to the DFT points so far, 4 runs (61 atoms): 107 to 2,412 s each on 8 vCPUs (AMD EPYC, Intel Xeon).", "r²SCAN+rVV10 points that settle a minimum, and its search for lower states, in the DFT code, 5 runs (61 atoms): 32 to 63 s each on one H100.", "r²SCAN+rVV10 points that settle a saddle, and its search for lower states, in the DFT code, 10 runs (61 atoms): 46 to 131 s each on one H100.", "search for sites and paths on the learned potential PET-MAD-S v1.6.0, corrected to the DFT points so far, 19 runs (61 atoms): 911 to 9,172 s each on 16 vCPUs (AMD EPYC, Intel Xeon).", "r²SCAN+rVV10 single point of a clean slab, with the search for lower states, in the DFT code (60 atoms): 151 s on 16 vCPUs (AMD EPYC).", "r²SCAN+rVV10 states of a free atom in the DFT code (1 atoms): 117 s on 8 vCPUs (AMD EPYC).", "r²SCAN+rVV10 single point of a clean slab, for its band edges, in the DFT code (60 atoms): 16 s on one H200.", "r²SCAN+rVV10 single points for the adatom's vibrations in the DFT code, 2 runs (61 atoms): 26 to 30 s each on one H100.", "rev-vdW-DF2 relaxation of a clean slab, 2 runs (60 atoms): 60 to 90 s each on 16 vCPUs (AMD EPYC).", "rev-vdW-DF2 single point of a clean slab, with the search for lower states, in the DFT code (60 atoms): 99 s on 16 vCPUs (AMD EPYC).", "rev-vdW-DF2 states of a free atom in the DFT code (1 atoms): 83 s on 8 vCPUs (AMD EPYC).", "rev-vdW-DF2 points that settle a saddle, and its search for lower states, in the DFT code, 12 runs (61 atoms): 36 to 70 s each on one H100.", "rev-vdW-DF2 points that settle a minimum, and its search for lower states, in the DFT code, 5 runs (61 atoms): 31 to 72 s each on one H100.", "rev-vdW-DF2 single points that steer the search in the DFT code, 27 runs (61 atoms): 11 to 19 s each on one H100.", "PBEsol relaxation of a clean slab, 2 runs (60 atoms): 11 to 75 s each on 16 vCPUs (AMD EPYC).", "PBEsol single point of a clean slab, with the search for lower states, in the DFT code (60 atoms): 97 s on 16 vCPUs (AMD EPYC).", "PBEsol states of a free atom in the DFT code (1 atoms): 43 s on 8 vCPUs (AMD EPYC).", "PBEsol points that settle a saddle, and its search for lower states, in the DFT code, 19 runs (61 atoms): 35 to 64 s each on one H100.", "PBEsol points that settle a minimum, and its search for lower states, in the DFT code, 6 runs (61 atoms): 29 to 47 s each on one H100.", "PBEsol single points that steer the search in the DFT code, 38 runs (61 atoms): 9 to 24 s each on one H100.", "HSE06+D3(BJ) single point of a clean slab, with the search for lower states, in the DFT code (60 atoms): 39 s on one H200.", "HSE06+D3(BJ) states of a free atom in the DFT code (1 atoms): 96 s on 8 vCPUs (AMD EPYC).", "HSE06+D3(BJ) single point of a clean slab, for its band edges, in the DFT code (60 atoms): 11 s on one H200.", "HSE06+D3(BJ) single points, with the search for lower states, in the DFT code (61 atoms): 117 s on one H100."]}